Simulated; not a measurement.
{"formula": "MgFeRh4Ga2", "space_group": "P4/mmm", "property": "magnetocrystalline anisotropy and orbital moments", "method": {"name": "r²SCAN with spin–orbit coupling, in the projected form, by second variation, summed by tetrahedra", "program": "dft", "known_error": "On 20 ferromagnetic metals in our tests, given their measured structures and orders, it had the measured easy direction for 16 and the anisotropy constant within a factor of two for 10, but another order can reverse its sign. r²SCAN has no unique form for spins that can tilt. On 60 random magnets with small cells, in the DFT code but with smearing, older PAW data and coarser k-meshes, the spin–orbit part in its multicollinear form, which we trust less, differed from the projected form's by a median of 21%, and had the other sign for 6. In the projected form, second variation came within 10% of self-consistent runs for 56 of the 58 of those that had both."}, "notes": ["The anisotropy is for 0 K, and includes the dipolar energy. We haven't tested the orbital moments against measurements.", "The remaining notes are on the crystal's structure and ground state.", "r²SCAN can give a metal moments that are too large, or that the real one lacks, and can choose the wrong order."], "structure": {"cell": {"a": 4.252, "c": 6.022}, "sites": [["Mg", "1a", 0, 0, 0], ["Fe", "1d", 0.5, 0.5, 0.5], ["Rh", "4i", 0, 0.5, 0.2568], ["Ga", "1b", 0, 0, 0.5], ["Ga", "1c", 0.5, 0.5, 0]], "relaxed_in": "r²SCAN", "starting_structure": "a calculated one from the Open Quantum Materials Database"}, "values": {"anisotropy_constant_MJ_per_m3": -0.17, "anisotropy_energy_meV_per_magnetic_atom": -0.12, "easy_plane_at_right_angles_to": "c", "direction_is_clear_of_the_k_point_error": true, "field_that_turns_it_out_of_the_plane_T": 0.9, "spin_magnetisation_T": 0.48, "orbital_moments_μB": {"spins along c": {"Fe": 0.057, "Rh": 0.015}, "spins along a": {"Fe": 0.057, "Rh": 0.014}}}, "ground_state": {"method": "r²SCAN", "program": "dft", "energy_above_hull_meV_per_atom": 0, "magnetic_order": "ferromagnetic"}, "notes_on_the_results": {"notes": ["Spin–orbit coupling is added to the collinear state by second variation. In r²SCAN the spin moments within atomic spheres are Fe 3.39, Rh 0.34 μB. The magnetic atoms are taken to be those of Fe.", "The spins lie in the plane at right angles to c. Along c they cost 0.116 meV per magnetic atom more, so K = −0.170 MJ/m³, to within about 0.024 from the k-points and how they are summed.", "In meV per magnetic atom, the energy along a less that along c is made of −0.086 from spin–orbit coupling in second variation with smearing, −0.013 from removing the smearing and −0.017 from the dipolar fields between the atoms (without a sample's shape). Half the change in each element's spin–orbit energy is Mg +0.000, Fe +0.045, Rh −0.123, Ga +0.003. That splits what two elements cause together equally between them, and would add up to the first part if second order were exact.", "Orbital moments are means over a site's atoms, projected on orthogonalised (Löwdin) atomic orbitals, in second variation, and positive where parallel to the atom's spin.", "As a magnet it has no easy axis, and so no magnetic hardness.", "The dipolar part is summed over the spin density of the run without spin–orbit coupling. It leaves out each atom's field on itself, taking an atom to be all the points that lie nearest to it.", "In its projected form, r²SCAN sees the spin density only along the direction that is being tested, so a tilt of the spins away from that direction has no exchange field.", "The finest k-mesh has 3,456 points. The directions' energies are summed on it by tetrahedra, which have no smearing but converge more slowly with the k-mesh. The density, the spin and orbital moments and the elements' shares have a Gaussian smearing of 0.1 eV. The PAW data and the cutoff, of 561 eV, are the defaults of the DFT code."]}, "run_times": {"this_property": ["r²SCAN single point (8 atoms, 432 k-points, spin-polarised): 16 s on 4 vCPUs (Intel Xeon).", "NumPy and SciPy, dipolar sum over the spin density: 4 s on 4 vCPUs (Intel Xeon).", "r²SCAN single point with force-theorem magnetic anisotropy, continued from the converged state (8 atoms, 432 k-points, 3,456-point k-mesh for the non-self-consistent bands, spin-polarised): 2.8 min on 4 vCPUs (Intel Xeon).", "Together these used 13 vCPU-minutes."]}}